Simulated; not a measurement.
{"formula": "YW2Fe10", "space_group": "Immm", "property": "Bader charges", "method": {"name": "r²SCAN, with Bader's analysis of the density", "program": "our DFT code", "known_error": "In our tests on over 100 crystals, our DFT code's and VASP's mean charges of an element differed by 0.01 e in the median, and by about 0.3 e at most, in perchlorates, where our DFT code's match a calculation with all the electrons."}, "notes": ["Sites are numbered by element in the order of the structure's list, and are given only where an element's atoms differ by 0.05 e or more.", "A Bader charge is not an oxidation state: in a salt it's usually smaller, and in an alloy it also counts how the atoms share the space.", "Our own script averages the atoms' charges, and gives any maximum of the density on a bond between two like atoms of a non-metal or metalloid to those atoms.", "Electrons between the atoms, as in an electride, count as an atom's unless the density has a maximum there.", "The values leave out spin–orbit coupling.", "The remaining notes are on the crystal's structure and ground state.", "r²SCAN puts the magnetic metals Cr, Fe and Co too low in energy beside many of their compounds, so one that has been made can seem unstable, most of all where that element is among its competing phases.", "r²SCAN can give a metal moments that are too large, or that the real one lacks, and can choose the wrong order."], "structure": {"cell": {"a": 4.804, "b": 8.665, "c": 8.541}, "sites": [["Y", "2a", 0, 0, 0], ["W", "4g", 0, 0.3579, 0], ["Fe", "4h", 0, 0.2712, 0.5], ["Fe", "4i", 0, 0, 0.3567], ["Fe", "4j", 0.5, 0, 0.2108], ["Fe", "8k", 0.25, 0.25, 0.25]], "relaxed_in": "r²SCAN", "starting_structure": "a calculated one from the Materials Project"}, "values": {"mean_charges_e": {"Y": 1.67, "W": 0.07, "Fe": -0.18}, "charges_of_unlike_sites_e": {"Fe1": -0.28, "Fe2": 0.11, "Fe3": -0.14, "Fe4": -0.3}, "mean_basin_volumes_Å3": {"Y": 14.2, "W": 16.8, "Fe": 13.0}}, "ground_state": {"method": "r²SCAN", "program": "our DFT code", "energy_above_hull_meV_per_atom": 84, "magnetic_order": "ferromagnetic"}, "run_times": {"this_property": ["Our DFT code, r²SCAN single point with Bader charges (13 atoms, 500 k-points, spin-polarised): 63 s on 16 vCPUs (AMD EPYC)."]}}